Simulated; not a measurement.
{"property": "adsorption energy", "adsorbate": "N2O", "adsorbate_name": "nitrous oxide", "adsorbate_formula": "N2O", "surface": "Ru(0001), with a quarter layer of O in hcp hollows (2×2)", "series": ["Adsorption of oxidants on Ru(0001), with a quarter layer of O in hcp hollows (2×2), changing the oxidant", "Adsorption of N2O on metals with adsorbed O, changing the metal, with its usual cover of O", "Adsorption of N2O on the metals, nitrides and oxides that meet in selective deposition, changing the surface", "Adsorption of N2O on Ru(0001), changing how the surface is ended"], "definition": "The energy of the slab with one adsorbate, less those of the relaxed clean slab and the free adsorbate, so that a negative one means binding. It has no zero-point, thermal or spin–orbit term.", "method": "Plane-wave PAW DFT, with a dipole correction and Gaussian smearing of 0.2 eV, extrapolated to none. r²SCAN+rVV10 relaxed the slabs at a cutoff of 570 eV with a shifted 2×2 mesh, and their energies are single points with a shifted 3×3 mesh. rev-vdW-DF2 and vdW-DF2 each relaxed the lowest structure and its references again, with no search of its own (so a looser form may be lower in it) and with the slab scaled to its own lattice, at 510 eV (570 for vdW-DF2). The free adsorbate is in a box, at Γ with 0.01 eV of smearing. The DFT code's cutoffs are the middle of a smooth edge, and its single points have its search for lower electronic states. The slab's runs have no spin.", "slab": "The slab was cut from the bulk crystal, with 4 atomic layers. The lowest 2 are held at the bulk's places. Its cell has 64 Ru and 4 O, and one adsorbate on one side, which is 0.99 per nm².", "search": "The learned potential PET-MAD with D3 and another learned potential proposed poses from 208 starts and 24 further moves. DFT took a few steps in 12 trials, and went on to relax 6. The search was for the whole molecule, and didn't look for its reactions, whose products may lie much lower. Starts were put in contact, so a barrier may lie between the gas and a structure here.", "known_errors": "This sort of face wasn't checked against measurements. On others r²SCAN+rVV10 mostly bound small adsorbates too strongly, with mean errors of 23% for atoms, radicals and CO on bare metals, 31% for other molecules there and 41% on bare conducting compounds. Against the RPA on its own structures, on Cu, Ru, Mo and TiN, r²SCAN+rVV10 bound molecules more strongly by 0.42 eV on average (44%, in 38 cases), and atoms and radicals by 0.45 eV (12%, in 17). rev-vdW-DF2 did so by 21% and 13%. In 70 random cases, two searches that were at least as thorough as this one differed by over 0.05 eV in five (by up to 1.2 eV, or about 50%), and in a sixth only one of them found a minimum with the molecule whole. So a lower structure is missed in a few per cent or more. In 25 cases, 1.3 to 2 times the area moved the energy by 0.02 eV on average (1%), and 0.19 at most. On ten metallic faces two more held layers moved CO's and O's energies by 0.06 eV on average (2%), and by 0.13 at most.", "adsorption_energy_eV": {"r²SCAN+rVV10": -0.87, "rev-vdW-DF2": -0.77, "vdW-DF2": -0.49}, "agreement": "The 3 functionals agree on the sign. They span 0.38 eV, or 44% of r²SCAN+rVV10's value.", "lower_product_from_another_start": {"about": "So in r²SCAN+rVV10 the whole adsorbate is at best metastable. The barrier to this wasn't calculated and may be high, and other products may lie lower.", "binding": "It is split into N2 (bonded to the surface's Ru) and O (bonded to the surface's Ru). Within the adsorbate 1 N–O bond opened.", "energy_from_the_same_zero_eV": {"r²SCAN+rVV10": -3.88, "rev-vdW-DF2": -3.6, "vdW-DF2": -3.45}}, "log10_of_the_desorption_rate_per_s": {"about": "Only an estimate, which takes the binding energy for the barrier. Its prefactor of 1e16 per second is assumed, and could be off by two or three powers of ten. Each 0.1 eV of error in the energy is about another, and r²SCAN+rVV10 mostly binds too strongly, so the true rate is probably higher, and may lie outside the range. A reaction may come first.", "150 °C": {"r²SCAN+rVV10": 6, "range_over_the_functionals": [6, 10]}, "300 °C": {"r²SCAN+rVV10": 8, "range_over_the_functionals": [8, 12]}}, "in_r²SCAN+rVV10": {"geometry": {"about": "A bond here is a distance within 0.4 Å of the sum of two covalent radii, or 0.3 Å with H.", "binding": "1 of its N is bonded to 1 Ru of the surface.", "bonds_to_the_surface": {"adsorbate N (which had bonds to 1 N) to surface Ru": {"ang": [2.04], "bond_index_ICOBI": [0.37]}}, "height_of_its_lowest_N_over_the_outermost_O_ang": 0.88, "its_most_changed_bonds_free_and_adsorbed_ang": {"N–N": [[1.126, 1.129]], "N–O": [[1.179, 1.178]]}, "largest_move_in_the_slab_but_for_H_ang": {"Ru": 0.06}, "shortest_distance_to_its_periodic_images_ang": 10.79}, "parts_of_the_energy_eV": {"straining_the_slab": 0.04, "straining_the_adsorbate": 0.0, "joining_the_two_in_those_shapes": -0.91}, "rVV10's_term_within_the_whole_eV": -0.21, "bader_charges_e": {"net_on_the_adsorbate's_atoms": -0.11, "at_its_closest_bonds_before_and_after": {"adsorbate N (which had bonds to 1 N)": [0.19, -0.04], "surface Ru": [-0.01, 0.15]}}, "dipole_of_the_free_adsorbate_debye": 0.12, "work_function_clean_and_covered_eV": [5.29, 5.07], "d_band_centre_of_the_clean_site_from_the_fermi_level_eV": {"Ru": -1.64}, "vibrations": {"about": "Harmonic and unscaled. The slab is fixed. Modes against the surface are rough, and those under 100 cm⁻¹ aren't listed.", "free_per_cm": [2343, 1338, 617, 616], "adsorbed_per_cm": [2380, 1306, 476, 475, 219, 178, 177], "change_of_zero_point_energy_on_adsorption_eV": 0.02}, "other_relaxed_structures": [{"binding": "1 of its N is bonded to 1 Ru of the surface; 1 of its N is bonded to 2 Ru of the surface.", "closest_bonds": ["adsorbate N (which had bonds to 1 N and 1 O) to surface Ru, 2.03 Å", "adsorbate N (which had bonds to 1 N) to surface Ru (which had 1 O among its neighbours), 2.06 Å"], "energy_from_the_same_zero_eV": -0.73}, {"binding": "1 of its N is bonded to 2 Ru of the surface; its O is bonded to 1 Ru of the surface.", "closest_bonds": ["adsorbate N (which had bonds to 1 N) to surface Ru (which had 1 O among its neighbours), 2.09 Å", "adsorbate O (which had bonds to 1 N) to surface Ru, 2.05 Å"], "energy_from_the_same_zero_eV": -0.72}], "structure": {"about": "In Å, from the slab's nearest atom, with z along the outward normal.", "cell_ang": [[10.788, 0.0, 0.0], [-5.394, 9.343, 0.0], [0.0, 0.0, 24.0]], "adsorbate": ["N 0.00 0.00 2.04", "N 0.00 0.01 3.17", "O -0.01 0.01 4.35"], "nearest_atoms_of_the_slab": ["Ru 0.00 0.00 0.00", "O 0.01 3.11 1.16", "O -2.69 -1.56 1.16", "O 2.70 -1.56 1.16", "Ru 1.44 2.30 0.03", "Ru 2.71 0.09 0.03", "Ru -1.27 -2.40 0.03", "Ru 1.28 -2.39 0.03", "Ru -1.43 2.30 0.03", "Ru -2.71 0.09 0.03"]}}, "as_the_other_functionals_relaxed_it": {"rev-vdW-DF2": {"lattice_longer_by_percent": 0.5, "bond_from_its_N_to_Ru_ang": 2.03}, "vdW-DF2": {"lattice_longer_by_percent": 3.6, "bond_from_its_N_to_Ru_ang": 2.14}}, "orbital_levels_from_the_vacuum_eV": {"about": "An empty level within 1.2 eV of the vacuum is left out.", "r²SCAN+rVV10": {"free_adsorbate": {"highest_filled": -8.64, "lowest_empty": -1.22}}}, "runs_below": "They are those on the slab with its adsorbate, and any that ran out of memory. The references' had like inputs, and are left out with their warnings. The first steps were stopped after six on purpose, which the DFT code can call a failure.", "run_times": ["relaxations with a learned potential, and not DFT (71 atoms): 22 s on one shared H100.", "search for poses with the learned potential PET-MAD-S 1.6.0 and D3 (71 atoms): 509 s on 16 vCPUs (Intel Xeon).", "r²SCAN+rVV10 first steps from several poses in the DFT code, 4 runs (71 atoms): 254 to 828 s each on 8 vCPUs (AMD EPYC, Intel Xeon).", "r²SCAN+rVV10 relaxation, 2 runs (71 atoms): 206 to 272 s each on 8 vCPUs (AMD EPYC, Intel Xeon).", "r²SCAN+rVV10 forces at displaced structures, for vibrations, in the DFT code (71 atoms): 2,290 s on 8 vCPUs (Intel Xeon).", "r²SCAN+rVV10 single point, 4 runs (71 atoms): 311 to 523 s each on 8 vCPUs (AMD EPYC, Intel Xeon).", "rev-vdW-DF2 relaxation, 2 runs (71 atoms): 73 to 200 s each on 8 vCPUs (AMD EPYC, Intel Xeon).", "rev-vdW-DF2 single point, 2 runs (71 atoms): 70 to 212 s each on 8 vCPUs (AMD EPYC, Intel Xeon).", "vdW-DF2 relaxation, 2 runs (71 atoms): 124 to 207 s each on 8 vCPUs (AMD EPYC).", "vdW-DF2 single point, 2 runs (71 atoms): 241 to 267 s each on 8 vCPUs (Intel Xeon)."]}